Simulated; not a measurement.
{"formula": "NaCu4S4", "space_group": "P-3m1", "property": "orbital make-up of the electronic states", "method": {"name": "r²SCAN, with Löwdin's projections of the states", "program": "our DFT code", "known_error": "In our tests on 61 crystals, our DFT code and VASP agreed within 0.05 eV on a centre and 1 point on a share nine times in ten, but another choice of orbitals often changes a share by 10 to 60% of itself, and typically moves a centre by 0.1 eV, or by 0.3 for an early metal's d and 0.7 for a metal's p."}, "notes": ["Our DFT code projects the states on free atoms' orbitals, made orthogonal by Löwdin's method, and our own script averages over energy, so counts and shares are approximate.", "A shell's centre is the mean energy of the middle 80% of its filled states, over all its element's atoms, and its marks are the means around their 10% and 90% points. Its count includes its share of the bonds, so a formally empty shell has one too.", "Energies are from the Fermi level, and states are counted down to −12 eV, or −17 for S 3p. A shell may have gaps between its marks, so its centre is a mean and needn't be a level. Weight in a distant band can pull a mark far out, and the centre too.", "Densities of states are of both spins, and are converged to about 5%, except beside narrow peaks and in dips. Those at the Fermi level are averaged over about 0.1 eV, so beside a steep edge they take in its tail.", "The rest of the states lies in shells that aren't named, such as most elements' outer s, or in no orbital, as between the atoms. Most metals' empty p shells aren't projected on, so their neighbours' counts and shares take in part of that weight."], "values": {"filled_shells": {"Cu 3d": {"electrons_per_atom": 9.7, "centre_eV": -2.47, "lower_mark_eV": -4.4, "upper_mark_eV": -1.2}, "S 3p": {"electrons_per_atom": 4.8, "centre_eV": -4.4, "lower_mark_eV": -6.6, "upper_mark_eV": -0.9}}, "states_at_the_fermi_level_per_eV_per_atom": 0.24, "mean_states_per_eV_per_atom_in_ranges_from_the_fermi_level": {"−1.5 to 0 eV": 0.72, "−0.3 to 0 eV": 0.29, "0 to 0.3 eV": 0.22, "0 to 1.5 eV": 0.076}, "shares_at_the_fermi_level_percent": {"S 3p": 51, "Cu 3d": 44, "the rest": 5}, "states_at_the_fermi_level_per_eV_per_atom_of_its_element": {"Cu 3d": 0.24, "S 3p": 0.28}}, "structure": {"cell": {"a": 3.797, "c": 12.087}, "sites": [["Na", "1a", 0, 0, 0], ["Cu", "2d", "1/3", "2/3", 0.1863], ["Cu", "2d", "1/3", "2/3", 0.6471], ["S", "2c", 0, 0, 0.4128], ["S", "2d", "1/3", "2/3", 0.8405]], "relaxed_in": "r²SCAN", "starting_structure": "a calculated one from the Materials Project"}, "ground_state": {"method": "r²SCAN", "program": "our DFT code", "energy_above_hull_meV_per_atom": 8, "magnetic_order": "none"}, "notes_on_the_results": {"notes": ["Within 1.5 eV of the Fermi level the density of states, per eV and atom and averaged over about 0.1 eV, is highest (1.35) at −1.20 eV. It stays above half of that from −2.98 to −0.73 eV, which reaches beyond those 1.5 eV. Unaveraged, it is under 0.002, as in a gap or a very light band, from about +0.78 to +1.28 eV."]}, "run_times": {"this_property": ["Our DFT code, r²SCAN single point with density of states (9 atoms, 363 k-points, 2,400-point k-mesh for the density of states): 14 s on 16 vCPUs (AMD EPYC)."]}}